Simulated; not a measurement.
{"formula": "ScNi4Ga", "space_group": "Cmmm", "property": "relaxed structure and formation energy", "method": {"name": "r²SCAN", "program": "dft", "known_error": "On alloys and other crystals with few anions or none in our tests, it missed measured formation enthalpies by 0.05 eV per atom and volumes by 1.5% on average. Its competing phases and elements may have used any of our builds. Put on one zero, their energies agreed within 0.13 meV per atom in nine of ten, but about one magnetic run in fifty ended in another state."}, "notes": ["A learned potential took the relaxation's first steps, and DFT finished it. No distortion of lower symmetry was looked for, except any that an order of spins or orbitals brings, so the crystal may be unstable against one.", "The hull is built from a list of measured and predicted phases of these elements, in the same method. Most of those were relaxed by a learned potential and then loosely by DFT, which in a few left the potential's cell as it was.", "In our tests the cohesive energies of 22 transition metals missed by 0.4 eV per atom on average, and a compound carries its elements' errors in proportion.", "The states at the Fermi level are averaged over about 0.1 eV.", "A label such as Ni1 counts that element's sites, in the structure's order.", "The formation energy is relative to hcp Sc (ferromagnetic in r²SCAN, unlike the real metal; the moments lower that metal by about 40 meV per Sc atom), ferromagnetic fcc Ni and α-Ga."], "caution": "Some of these results are doubtful; see the notes after them.", "structure": {"cell": {"a": 4.797, "b": 8.172, "c": 3.98}, "sites": [["Sc", "2a", 0, 0, 0], ["Ni", "4f", 0.25, 0.25, 0.5], ["Ni", "4i", 0, 0.3289, 0], ["Ga", "2c", 0.5, 0, 0.5]], "relaxed_in": "r²SCAN", "before_relaxation": {"source": "a guess, made by putting other elements into another crystal's structure, and relaxing or resizing it with learned potentials", "space_group": "Cmmm", "cell": {"a": 4.802, "b": 8.17, "c": 3.978}, "sites": [["Sc", "2a", 0, 0, 0], ["Ni", "4f", 0.25, 0.25, 0.5], ["Ni", "4i", 0, 0.3301, 0], ["Ga", "2c", 0.5, 0, 0.5]]}}, "values": {"formation_energy_eV_per_atom": -0.434, "energy_above_hull_meV_per_atom": 0, "cohesive_energy_eV_per_atom": 4.68, "band_gap_eV": 0.0, "states_at_fermi_level_per_eV_per_atom": 0.54, "unenhanced_sommerfeld_coefficient_mJ_per_K2_per_mol_of_atoms": 1.27, "density_g_per_cm3": 7.44, "volume_Å3_per_atom": 13.0, "magnetic_order": "none", "dimensions_of_bonding": 3, "is_polar": false, "nearest_neighbours_Å": {"Ni–Ga": 2.37, "Ni–Ni": 2.4, "Sc–Ni": 2.69}, "neighbours": {"Sc": "14 Ni (2 at 2.69, 4 at 2.78 and 8 at 3.09 Å) and 4 Ga at 3.12 Å", "Ni1": "2 Ga at 2.37 Å, 6 Ni (2 at 2.40 and 4 at 2.41 Å) and 4 Sc at 3.09 Å [distorted icosahedron]", "Ni2": "7 Ni (4 at 2.41, 2 at 2.72 and 1 at 2.80 Å), 2 Ga at 2.43 Å and 3 Sc (1 at 2.69 and 2 at 2.78 Å)", "Ga": "8 Ni (4 at 2.37 and 4 at 2.43 Å) and 4 Sc at 3.12 Å [distorted icosahedron]"}, "shortest_distances_of_other_pairs_Å": {"Sc–Sc": 3.98, "Ga–Ga": 3.98}, "lowest_mixture_of_other_formulas": [{"formula": "Sc6Ni16Ga7", "space_group": "Fm-3m", "share_of_atoms": 0.42, "formation_energy_eV_per_atom": -0.554, "structure_is_by_analogy": true}, {"formula": "ScNi3", "space_group": "R-3m", "share_of_atoms": 0.319, "formation_energy_eV_per_atom": -0.401, "structure_is_by_analogy": true}, {"formula": "Ni3Ga", "space_group": "Pm-3m", "share_of_atoms": 0.261, "formation_energy_eV_per_atom": -0.278, "structure_is_from": "the Materials Project"}], "energy_above_that_mixture_meV_per_atom": -1}, "notes_on_the_results": {"notes": ["Learned potentials relaxed some other structures of this formula and put them higher, and DFT didn't calculate them, so one may still be lower. The nearest is in space group F-43m, and is estimated to lie about 20 meV per atom higher.", "The relaxed crystal is itself among the listed phases, one built by analogy with a form of CeNi₄Ga.", "No lower state came from starting with parallel spins."]}, "run_times": {"relaxation_and_ground_state": ["The learned potential PET-OMat, first guess at the structure, which DFT may not use (6 atoms): 8 s on 4 vCPUs (AMD EPYC).", "r²SCAN single point, 5 runs (6 atoms): from 5 s (420 k-points, light settings) to 14 s (420 k-points, spin-polarised, light settings) on 4 vCPUs (AMD EPYC), summing to 46 s.", "r²SCAN relaxation (6 atoms, 504 k-points, 6 steps): 18 s on 4 vCPUs (AMD EPYC).", "r²SCAN relaxation (6 atoms, 1,152 k-points, 4 steps): 11 s on 16 vCPUs (AMD EPYC).", "r²SCAN single point with band energies (6 atoms, 576 k-points, bands at 419 k-points): 7 s on 16 vCPUs (AMD EPYC).", "Together these used 9.6 vCPU-minutes."]}}